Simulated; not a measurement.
{"formula": "Y5Ge2O12", "space_group": "C2/m", "property": "Bader charges", "method": {"name": "r²SCAN, with Bader's analysis of the density", "program": "our DFT code", "known_error": "In our tests on over 100 crystals, our DFT code's and VASP's mean charges of an element differed by 0.01 e in the median, and by about 0.3 e at most, in perchlorates, where our DFT code's match a calculation with all the electrons."}, "notes": ["Sites are numbered by element in the order of the structure's list, and are given only where an element's atoms differ by 0.05 e or more.", "A Bader charge is not an oxidation state: in a salt it's usually smaller, and in an alloy it also counts how the atoms share the space.", "Our own script averages the atoms' charges, and gives any maximum of the density on a bond between two like atoms of a non-metal or metalloid to those atoms.", "Electrons between the atoms, as in an electride, count as an atom's unless the density has a maximum there.", "The remaining notes are on the crystal's structure and ground state.", "Without a U, r²SCAN can turn an insulating oxide or halide with moments into a metal.", "r²SCAN can give a metal moments that are too large, or that the real one lacks, and can choose the wrong order."], "structure": {"cell": {"a": 12.229, "b": 5.727, "c": 7.209, "beta": 107.14}, "sites": [["Y", "2a", 0, 0, 0], ["Y", "4i", 0.3059, 0, 0.1428], ["Y", "4i", 0.3061, 0, 0.6637], ["Ge", "4h", 0, 0.2453, 0.5], ["O", "4i", 0, 0, 0.6775], ["O", "4i", 0.4995, 0, 0.6786], ["O", "8j", 0.1531, 0.2495, 0.0757], ["O", "8j", 0.1591, 0.2594, 0.5801]], "relaxed_in": "r²SCAN", "starting_structure": "a calculated one from the Alexandria database"}, "values": {"mean_charges_e": {"Y": 2.25, "Ge": 2.52, "O": -1.36}, "charges_of_unlike_sites_e": {"Y1": 2.29, "Y2": 2.22, "Y3": 2.25, "O1": -1.27, "O2": -1.37, "O3": -1.41, "O4": -1.34}, "mean_basin_volumes_Å3": {"Y": 12.4, "Ge": 6.1, "O": 13.9}}, "ground_state": {"method": "r²SCAN", "program": "our DFT code", "energy_above_hull_meV_per_atom": 36, "magnetic_order": "ferromagnetic", "kind_of_order_is_decided_in_this_method": false}, "run_times": {"this_property": ["Our DFT code, r²SCAN single point with Bader charges (19 atoms, 450 k-points, spin-polarised): 90 s on 16 vCPUs (AMD EPYC)."]}}